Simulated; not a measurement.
{"formula": "Sb2Te3", "space_group": "R-3m", "property": "relaxed structure and ground state", "method": {"name": "optB88-vdW", "program": "VASP 6.6.1", "in_general": "The crystal is relaxed with density functional theory in VASP, a plane-wave PAW code, using optB88-vdW, a nonlocal van der Waals functional, with spin. DFT starts from a learned potential's guess (PET-MAD or PET-OMat) where that lies near the starting structure, and from the starting structure too where the guess goes far. A few collinear magnetic orders are tried wherever a moment survives, and the relaxation keeps the starting symmetry unless such an order lowers it. All this is at 0 K, for perfectly ordered crystals, without zero-point energy, spin–orbit coupling or a Hubbard U. VASP gives the energies, forces and stresses, and our own optimiser moves the atoms and the cell, with the stress corrected for the finite cutoff.", "caveats": ["Spin–orbit coupling, which is left out, may narrow or close this gap. In our tests on 257 tellurides, pooled over methods from PBE and r²SCAN to hybrids and G₀W₀, it took 0.2 eV off the gap in the median, and up to 0.6."]}, "structure": {"cell": {"a": 4.347, "c": 31.195}, "sites": [["Sb", "6c", 0, 0, 0.3975], ["Te", "3a", 0, 0, 0], ["Te", "6c", 0, 0, 0.2143]], "relaxed_in": "optB88-vdW", "starting_structure": "a measured one from the Crystallography Open Database", "before_relaxation": {"space_group": "R-3m", "cell": {"a": 4.264, "c": 30.458}, "sites": [["Sb", "6c", 0, 0, 0.3988], ["Te", "3a", 0, 0, 0], ["Te", "6c", 0, 0, 0.2128]]}}, "values": {"volume_Å3_per_atom": 34.04, "density_g_per_cm3": 6.11, "formation_energy_eV_per_atom": -0.11, "band_gap_eV": 0.11, "least_direct_gap_eV": 0.11, "magnetic_order": "none"}, "measured": ["Measured at 302 K: a = 4.264 Å and c = 30.458 Å (Anderson and Krause, Acta Crystallographica B, 1974; COD 9007590). The relaxed volume is 6.5% larger. In the measured cell, the relaxed fractional coordinates put every atom within 0.05 Å of its measured place."], "notes_on_the_results": {"notes": ["Relaxed Sb₂Te₃: space group R-3m, 5 atoms in the primitive cell, 34.04 Å³ per atom, 6.11 g/cm³", "Neighbours: Sb has 6 Te (3 at 3.04 and 3 at 3.21 Å) [SbTe₆ octahedron, angles 85 to 92°]. Te1 has 6 Sb at 3.21 Å. Te2 has 3 Sb at 3.04 Å.", "The strongest bonds, judged by their lengths, form layers, and the shortest contact between those is Te–Te at 3.89 Å.", "DFT ends in this structure both from the starting structure and from a learned potential's guess.", "Formation energy: −0.110 eV per atom, from rhombohedral Sb (space group R-3m) and trigonal Te (space group P3_121).", "Magnetism: no moments survive from a start with parallel spins.", "Band gap (optB88-vdW): 0.11 eV, direct, at Γ. Spin–orbit coupling, which is left out, may narrow or close this gap. In our tests on 257 tellurides, pooled over methods from PBE and r²SCAN to hybrids and G₀W₀, it took 0.2 eV off the gap in the median, and up to 0.6."]}, "run_times": {"this_calculation": ["VASP, optB88-vdW single point, 2 runs (5 atoms, 49 k-points, spin-polarised, light settings): 23 to 27 s each on 16 vCPUs (AMD EPYC).", "The learned potential PET-OMat, finite-difference Hessian to precondition DFT's relaxation, 5 runs (5 atoms): 7 to 8 s each on 4 vCPUs (AMD EPYC), summing to 37 s.", "VASP, optB88-vdW relaxation, 5 runs (5 atoms): from 66 s (50 k-points, 4 steps) to 2.5 min (121 k-points, 5 steps) on 16 vCPUs, summing to 9.0 min.", "VASP, optB88-vdW single point with band energies (5 atoms, 121 k-points, bands at 144 k-points): 66 s on 16 vCPUs (AMD EPYC).", "Together these used 3.0 vCPU-hours."]}}